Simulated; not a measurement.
{"formula": "Sr2Rh2Al", "space_group": "C2/c", "property": "optical response and colour of a metal", "method": {"name": "r²SCAN", "program": "dft", "known_error": "In our tests on 21 metals, its reflectance near 633 nm missed the measured one by 4 percentage points in the median, but by 19 to 28 in copper, TiN and AuAl₂, and in an earlier test by 38 in VN."}, "notes": ["The spectrum is that of independent particles, without local fields or spin–orbit coupling. The free electrons' damping isn't calculated, but taken as 0.1 eV. The transitions between bands are smeared by 0.1 eV, and their lifetimes, which would smooth peaks and dips, are left out.", "A reflectance is a flat surface's at normal incidence, and the colour is that of its mirror reflection in daylight. They and ε are means over polarisations. The film is free-standing and has that mean ε, and the sunlight is AM1.5G. The sphere is far smaller than the wavelength, and a value for a range is a mean over photon energy.", "The lowest plasmon is taken as the first energy at which ε₁ rises through zero with an ε₂ under 2, or under 5 if that zero is sharp. The strongest peak of energy loss can lie far higher. Over 8 eV ε₁ often grazes zero, so the plasmon can be many eV wide, and another zero could have counted. Its energy hasn't been tested against measurement."], "structure": {"cell": {"a": 10.358, "b": 6.036, "c": 7.563, "beta": 101.68}, "sites": [["Sr", "8f", 0.1487, 0.1281, 0.1443], ["Rh", "8f", 0.1298, 0.3648, 0.5095], ["Al", "4e", 0, 0.5751, 0.25]], "relaxed_in": "r²SCAN", "starting_structure": "a calculated one, made by putting other elements into a structure from the Materials Project or the Crystallography Open Database and relaxing it with the learned potential PET-OMat"}, "values": {"unscreened_plasma_energy_of_free_electrons_eV": 3.2, "least_unscreened_plasma_energy_over_polarisations_eV": 2.96, "polarisation_of_plasmon_and_onset": "in the direction in which the crystal conducts best", "lowest_plasmon_eV": 9.78, "interband_onset_eV": null, "reflectance_percent": {"450 nm": 46, "550 nm": 52, "633 nm": 50, "650 nm": 50}, "permittivity_at_633_nm": {"ε1": 0.85, "ε2": 17}, "interband_ε2": {"0.5 eV": 51, "0.75 eV": 33, "1 eV": 18, "1.25 eV": 17, "1.5 eV": 17, "2 eV": 17, "3 eV": 9.8, "5 eV": 4.2}, "colour_CIELAB": {"L*": 77, "a*": -2, "b*": 5, "C*": 5}, "sunlight_absorbed_by_an_opaque_piece_percent": 48, "daylight_through_a_10_nm_film_percent": 29, "width_of_hyperbolic_range_eV": 0.0, "absorption_of_a_small_sphere_in_water_um2_per_um3": {"400 to 700 nm": 19, "700 to 1350 nm": 7.1}, "mean_interband_ε2_from_800_to_2500_nm": 25}, "ground_state": {"method": "r²SCAN", "program": "dft", "energy_above_hull_meV_per_atom": 51, "magnetic_order": "none"}, "notes_on_the_results": {"notes": ["The free electrons' plasma energy is 3.20 eV (3.6 at 32° from a, 3.0 at 44° from c and 3.0 along b). The plasmon is given for light polarised in the direction in which the crystal conducts best. That polarisation's ε₁ first rises through zero at 1.48 eV, but with an ε₂ of 18 that is too damped to count as a plasmon. The lowest zero that is sharp, or has little loss, is the plasmon at 9.78 eV.", "For light polarised in the direction in which the crystal conducts best, the ε₂ of the transitions between bands is already over 1 at 0.3 eV, the lowest energy that is looked at, so no onset is given. A clear window, in which it stays under 1 just above the plasmon, is looked for only where the plasmon lies under 5 eV.", "At 633 nm, by axis, ε is −2.9 + 20i at 21° from c, 2.4 + 15i along b and 3.1 + 17i at 33° from a. Depending on the polarisation, the reflectance runs from 46 to 56%, a contrast of 10 points.", "The absorption of a small sphere of it in water has no strong, clear peak between 0.5 and 5 eV, but rises to 107 μm² per μm³ by 5 eV. The sphere's plasmon needs ε₁ near −3.5 and a small ε₂.", "From 0.94 eV to 2.23 eV, ε₁ is negative for one polarisation and positive for another, and that is the widest of several such stretches. But to count as hyperbolic it has to be larger in size than ε₂ in both, and no such range is 0.05 eV wide. Within that stretch it comes nearest at 1.15 eV, where ε is −7.6 + 22i at 33° from c and 5.1 + 15i along b."]}, "run_times": {"this_property": ["r²SCAN single point with independent-particle optics (10 atoms, 288 k-points, 144-point k-mesh for the optics, 163 bands, k·p interpolation between the k-points): 76 s on 16 vCPUs (AMD EPYC)."]}}